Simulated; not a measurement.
{"material": "amorphous Hf₀.₈Al₀.₂O₁.₉ on monolayer WSe₂", "family": "amorphous insulators on monolayer channels", "design": {"channel": "WSe2", "host": "Hf", "guest": "Al", "share": 0.2, "nitrogen": 0}, "what": "one periodic stack of amorphous Hf₀.₈Al₀.₂O₁.₉ and monolayer WSe₂, with two interfaces", "formula": "Al8Hf32W12H8O80Se24", "method": "A stack is periodic, with one perfect trigonal prismatic sheet of 12 formula units between the two faces of a film of the insulator. The film was melted and quenched alone by the learned potential PET-MAD, with every mass set to 25 u, and four hydrogens on each face, which extra anions balance (two H₂O in an oxide). Restraints kept it within 21 Å, the anions apart, and each hydrogen on an anion near its face. That potential, with D3's dispersion, laid the sheet on the film and set the stack's height. Then r²SCAN+rVV10 relaxed its atoms for up to about eight steps at Γ, and r²SCAN at one other k-point lined up the sheet and the film's middle by the potentials at their atoms. The insulator's edges are medians over 6 cells of the glass alone, which PET-MAD quenched and r²SCAN relaxed. They are from PBE0 with 1/ε∞ of exact exchange, in one snapshot of PET-MAD's zero-point and 300 K vibrations. The sheet is cut from the 2H crystal, as r²SCAN+rVV10 relaxes that. Its edges are the free sheet's in HSE06, each moved as spin–orbit coupling moves r²SCAN's. The code is our DFT code, but for the crystal, the spin–orbit shifts and the glass's ε∞, which are VASP's.", "check_against_measurements": {"summary": "This method failed its check, against 20 barriers for holes by photoemission on MoS₂ and WS₂ of one or more layers. A change of insulator was 1.31 eV off (root mean square), where 0.5 was allowed and predicting no change gives 1.28. The values were 1.0 eV off, and the worst, one each of TiO₂ and ZnO, 2.5 eV. Three changes of channel on silica were 0.95 eV off, against 0.57. Six conduction edges by internal photoemission were from 0.4 eV too low to 1.4 eV too high. These figures are from before hydrogen was tethered to the anions in the melt. The channel's gap, which the barrier for electrons subtracts, is unchecked, as are the density, the permittivity and the bonds.", "properties": {}}, "caveats": ["The barriers rest on the dipoles of the film's faces, which the potential and the assumed amount of hydrogen set, and the standard errors leave that out. The potential feels no long-range field, and nothing keeps a film unpolarised. So a stack's barriers are for the film's middle, between faces whose own can differ by 2 eV. An insulator that is grown on a sheet may meet it quite differently, and its screening of the sheet's gap isn't included.", "A stack has a gap if r²SCAN gives it over 0.3 eV at its one k-point. The others are averaged in, and the mean is unsound if they are the majority.", "By our own rule, a cell is partly crystallised if its cations' strongest Bragg peak is over half a perfect crystal's. Glassy ones have 0.15 to 0.4 of it, and some lie between.", "The hybrid's gaps of these glasses can miss those of real films by about 2 eV either way. Silica's is 9.9 eV against a measured 8.9 (Afanas'ev and Stesmans, 2000).", "The quick quench leaves defects in some films, such as molecules of water, or silicon with under four anions."], "this_stack": {"electron_barrier_ev": 0.801, "hole_barrier_ev": 3.826, "r2scan_gap_at_one_k_point_ev": 2.296}, "mean_of_all_stacks": {"electron_barrier_ev": 1.504, "hole_barrier_ev": 3.123, "percent_with_a_gap": 100.0}, "partly_crystallised": false, "strongest_bragg_peak_of_the_cations": 0.197, "closest_pair_across_without_hydrogen": {"atoms": "Se–O", "angstrom": 2.98}, "hydrogens_on_no_anion": 0, "oxygens_with_two_or_more_hydrogens": 0, "quench_ps": 13.8, "structure_from_learned_potential": {"lattice_angstrom": [[11.424, 0.0, 0.0], [-5.712, 9.894, 0.0], [0.0, 0.0, 24.019]], "sites_fractional": [["W", 0.172, 0.6799, 0.069], ["Se", 0.8384, 0.3459, 0.9995], ["Se", 0.8377, 0.3461, 0.1377], ["W", 0.3385, 0.0132, 0.0684], ["Se", 0.0055, 0.6808, 0.9997], ["Se", 0.0045, 0.6793, 0.1382], ["W", 0.1722, 0.1805, 0.0686], ["Se", 0.8408, 0.8485, 0.0005], ["Se", 0.8358, 0.8458, 0.137], ["W", 0.3369, 0.5127, 0.0688], ["Se", 0.0052, 0.1798, 0.9995], ["Se", 0.0056, 0.1799, 0.1384], ["W", 0.5039, 0.8469, 0.0688], ["Se", 0.1712, 0.5133, 0.9994], ["Se", 0.1714, 0.5132, 0.1385], ["W", 0.5041, 0.3457, 0.0679], ["Se", 0.1716, 0.0131, 0.9994], ["Se", 0.1731, 0.0146, 0.1379], ["W", 0.6709, 0.6807, 0.0678], ["Se", 0.3379, 0.3468, 0.999], ["Se", 0.339, 0.3467, 0.1378], ["W", 0.8384, 0.0142, 0.0691], ["Se", 0.503, 0.6796, 0.9996], ["Se", 0.5046, 0.6801, 0.1377], ["W", 0.6711, 0.1791, 0.0686], ["Se", 0.3377, 0.8462, 0.9992], ["Se", 0.3379, 0.847, 0.1382], ["W", 0.8387, 0.5129, 0.0683], ["Se", 0.5052, 0.1791, 0.999], ["Se", 0.5047, 0.1801, 0.1376], ["W", 0.0059, 0.8476, 0.0693], ["Se", 0.6719, 0.5136, 0.999], ["Se", 0.6709, 0.5138, 0.1361], ["W", 0.0054, 0.3465, 0.0689], ["Se", 0.6714, 0.0122, 0.9993], ["Se", 0.6708, 0.0131, 0.1383], ["O", 0.0977, 0.3513, 0.7926], ["Al", 0.5083, 0.9824, 0.7893], ["O", 0.2095, 0.4658, 0.4769], ["Hf", 0.1924, 0.0619, 0.3791], ["Hf", 0.8507, 0.6664, 0.6263], ["Hf", 0.8291, 0.4806, 0.5059], ["O", 0.0564, 0.7905, 0.6222], ["Al", 0.77, 0.0441, 0.7062], ["Hf", 0.6322, 0.9353, 0.3793], ["O", 0.1643, 0.2055, 0.4279], ["O", 0.8447, 0.5026, 0.591], ["O", 0.6388, 0.5741, 0.6525], ["O", 0.0915, 0.3479, 0.3573], ["O", 0.8065, 0.9674, 0.3425], ["O", 0.93, 0.1938, 0.458], ["O", 0.2699, 0.8713, 0.6809], ["O", 0.2701, 0.9639, 0.3332], ["Hf", 0.4836, 0.426, 0.8144], ["O", 0.4165, 0.2009, 0.3784], ["O", 0.3373, 0.7556, 0.5177], ["O", 0.5583, 0.1101, 0.5118], ["O", 0.9893, 0.4726, 0.4754], ["O", 0.6738, 0.4069, 0.2619], ["Hf", 0.4219, 0.4279, 0.5414], ["Hf", 0.904, 0.8672, 0.3174], ["O", 0.6394, 0.0685, 0.7348], ["O", 0.7675, 0.3643, 0.6998], ["O", 0.9161, 0.0759, 0.7485], ["O", 0.2223, 0.3079, 0.545], ["Hf", 0.7151, 0.5483, 0.3175], ["Hf", 0.9647, 0.1636, 0.3769], ["O", 0.6981, 0.5545, 0.8153], ["O", 0.8728, 0.6913, 0.7103], ["O", 0.9984, 0.9732, 0.6565], ["O", 0.8321, 0.1337, 0.6429], ["Hf", 0.7423, 0.1768, 0.4648], ["Hf", 0.4571, 0.156, 0.5742], ["O", 0.0539, 0.4135, 0.5918], ["O", 0.0904, 0.7133, 0.5203], ["Hf", 0.0461, 0.3216, 0.5193], ["O", 0.4413, 0.4546, 0.4525], ["Hf", 0.6452, 0.628, 0.4631], ["Hf", 0.1817, 0.6294, 0.4657], ["Hf", 0.1622, 0.1128, 0.5149], ["O", 0.5662, 0.3669, 0.74], ["O", 0.0038, 0.8848, 0.3908], ["O", 0.9829, 0.9031, 0.2431], ["O", 0.7873, 0.7754, 0.5876], ["Al", 0.4461, 0.0844, 0.3392], ["O", 0.7637, 0.1447, 0.3822], ["O", 0.2415, 0.0542, 0.5826], ["Hf", 0.5685, 0.2002, 0.7065], ["O", 0.4866, 0.7931, 0.3255], ["O", 0.2108, 0.0049, 0.4579], ["O", 0.3933, 0.2308, 0.5057], ["O", 0.9541, 0.5175, 0.7826], ["O", 0.8417, 0.656, 0.4728], ["O", 0.4626, 0.5797, 0.8386], ["O", 0.0617, 0.0829, 0.3299], ["O", 0.6287, 0.4588, 0.5098], ["O", 0.4473, 0.5105, 0.7381], ["O", 0.2229, 0.5818, 0.7272], ["O", 0.8291, 0.2818, 0.5398], ["O", 0.646, 0.8965, 0.5808], ["O", 0.6223, 0.2021, 0.6255], ["Hf", 0.4428, 0.3906, 0.6756], ["O", 0.406, 0.815, 0.768], ["O", 0.4818, 0.3199, 0.8782], ["O", 0.2236, 0.3117, 0.6839], ["O", 0.4746, 0.9739, 0.3813], ["O", 0.647, 0.5024, 0.3952], ["O", 0.2306, 0.002, 0.8569], ["O", 0.1957, 0.703, 0.2832], ["O", 0.6139, 0.7404, 0.4058], ["O", 0.6466, 0.9654, 0.4642], ["Hf", 0.2186, 0.7894, 0.5864], ["O", 0.4051, 0.9541, 0.5868], ["O", 0.4104, 0.5002, 0.3406], ["Hf", 0.8501, 0.3188, 0.6282], ["Hf", 0.2672, 0.4347, 0.3975], ["Hf", 0.5829, 0.7067, 0.6218], ["O", 0.9908, 0.1321, 0.553], ["Hf", 0.2968, 0.7886, 0.35], ["Al", 0.5304, 0.6685, 0.3379], ["Hf", 0.7969, 0.5163, 0.7537], ["O", 0.2977, 0.2483, 0.791], ["O", 0.921, 0.8306, 0.8123], ["Hf", 0.491, 0.6901, 0.7698], ["Al", 0.7553, 0.7289, 0.8348], ["O", 0.3848, 0.166, 0.6743], ["Hf", 0.8654, 0.9797, 0.6005], ["O", 0.1382, 0.0211, 0.7444], ["O", 0.6914, 0.7853, 0.7769], ["O", 0.3912, 0.5101, 0.6193], ["O", 0.2504, 0.663, 0.6285], ["O", 0.4354, 0.085, 0.7745], ["Hf", 0.5262, 0.3254, 0.4404], ["Hf", 0.897, 0.8858, 0.7381], ["O", 0.286, 0.6269, 0.3956], ["Al", 0.0615, 0.4633, 0.7575], ["Hf", 0.0378, 0.8181, 0.4638], ["Al", 0.2815, 0.0817, 0.7941], ["Hf", 0.1232, 0.2209, 0.7536], ["Al", 0.325, 0.7533, 0.6991], ["O", 0.7091, 0.3311, 0.447], ["O", 0.5477, 0.1338, 0.2827], ["Hf", 0.1947, 0.4698, 0.6516], ["O", 0.5734, 0.9696, 0.8511], ["O", 0.7049, 0.7472, 0.8993], ["O", 0.5483, 0.6394, 0.5342], ["O", 0.7495, 0.888, 0.6786], ["O", 0.4812, 0.3414, 0.5994], ["Hf", 0.1866, 0.9864, 0.6638], ["Hf", 0.5199, 0.9168, 0.5308], ["O", 0.8992, 0.6822, 0.3176], ["O", 0.998, 0.9268, 0.5178], ["O", 0.6794, 0.6973, 0.3013], ["O", 0.157, 0.7531, 0.4126], ["O", 0.0053, 0.38, 0.6911], ["O", 0.4759, 0.7382, 0.6827], ["H", 0.1049, 0.6869, 0.2787], ["H", 0.9932, 0.8325, 0.2261], ["H", 0.6926, 0.4155, 0.2225], ["H", 0.5979, 0.2277, 0.2716], ["H", 0.6084, 0.7034, 0.903], ["H", 0.4183, 0.2373, 0.8966], ["H", 0.6557, 0.0358, 0.8683], ["H", 0.135, 0.9409, 0.8612]]}, "structure_after_r2scan": {"lattice_angstrom": [[11.424, 0.0, 0.0], [-5.712, 9.894, 0.0], [0.0, 0.0, 24.019]], "sites_fractional": [["W", 0.1875, 0.7378, 0.0722], ["Se", 0.8527, 0.4042, 0.0029], ["Se", 0.8531, 0.4046, 0.1414], ["W", 0.3522, 0.0706, 0.0727], ["Se", 0.0196, 0.7386, 0.003], ["Se", 0.0199, 0.7371, 0.1408], ["W", 0.1867, 0.238, 0.0727], ["Se", 0.8542, 0.9065, 0.0027], ["Se", 0.8511, 0.9054, 0.1412], ["W", 0.3524, 0.5709, 0.0724], ["Se", 0.0205, 0.2385, 0.0028], ["Se", 0.0197, 0.2381, 0.142], ["W", 0.5193, 0.905, 0.0724], ["Se", 0.1866, 0.5712, 0.0024], ["Se", 0.1869, 0.5714, 0.1421], ["W", 0.5197, 0.4048, 0.0726], ["Se", 0.1864, 0.0717, 0.0029], ["Se", 0.1861, 0.0714, 0.1424], ["W", 0.6867, 0.7385, 0.0716], ["Se", 0.3532, 0.4044, 0.0029], ["Se", 0.3532, 0.4049, 0.1422], ["W", 0.8528, 0.072, 0.0722], ["Se", 0.5187, 0.738, 0.0029], ["Se", 0.5199, 0.738, 0.1416], ["W", 0.6857, 0.2372, 0.0726], ["Se", 0.353, 0.905, 0.0027], ["Se", 0.3529, 0.9043, 0.1424], ["W", 0.8518, 0.5708, 0.072], ["Se", 0.5192, 0.2374, 0.0035], ["Se", 0.5188, 0.2374, 0.1421], ["W", 0.0195, 0.906, 0.0726], ["Se", 0.6855, 0.5703, 0.0025], ["Se", 0.6864, 0.5728, 0.1418], ["W", 0.0206, 0.4053, 0.0723], ["Se", 0.6859, 0.0712, 0.0026], ["Se", 0.6859, 0.071, 0.1422], ["O", 0.0969, 0.3297, 0.7903], ["Al", 0.5027, 0.9551, 0.7821], ["O", 0.2008, 0.4531, 0.4762], ["Hf", 0.1818, 0.048, 0.3815], ["Hf", 0.8442, 0.6439, 0.6256], ["Hf", 0.8191, 0.4636, 0.5042], ["O", 0.0497, 0.7711, 0.6213], ["Al", 0.7695, 0.025, 0.7013], ["Hf", 0.6211, 0.9192, 0.3778], ["O", 0.1615, 0.1961, 0.4308], ["O", 0.8377, 0.4829, 0.5891], ["O", 0.6367, 0.5593, 0.6537], ["O", 0.0848, 0.3334, 0.3569], ["O", 0.7961, 0.9521, 0.3429], ["O", 0.9196, 0.1785, 0.4558], ["O", 0.2618, 0.8451, 0.6768], ["O", 0.2558, 0.9496, 0.3341], ["Hf", 0.4854, 0.416, 0.8141], ["O", 0.4037, 0.1863, 0.3789], ["O", 0.332, 0.7427, 0.5159], ["O", 0.5521, 0.0958, 0.5123], ["O", 0.9795, 0.4599, 0.4722], ["O", 0.6884, 0.3991, 0.2615], ["Hf", 0.42, 0.4148, 0.5438], ["Hf", 0.8938, 0.8502, 0.3195], ["O", 0.6367, 0.0479, 0.7302], ["O", 0.7656, 0.3494, 0.6972], ["O", 0.9131, 0.055, 0.7449], ["O", 0.2187, 0.3017, 0.5469], ["Hf", 0.7101, 0.5329, 0.3177], ["Hf", 0.9519, 0.1505, 0.375], ["O", 0.7002, 0.5387, 0.8171], ["O", 0.8714, 0.6704, 0.7094], ["O", 0.9976, 0.9581, 0.6544], ["O", 0.829, 0.1137, 0.6381], ["Hf", 0.7312, 0.1609, 0.463], ["Hf", 0.4515, 0.1416, 0.5751], ["O", 0.0449, 0.4005, 0.5892], ["O", 0.0834, 0.6977, 0.5208], ["Hf", 0.0377, 0.3075, 0.5168], ["O", 0.4333, 0.4407, 0.4538], ["Hf", 0.6367, 0.6131, 0.4626], ["Hf", 0.1732, 0.6164, 0.4646], ["Hf", 0.1585, 0.1045, 0.5166], ["O", 0.5683, 0.3526, 0.7405], ["O", 0.9919, 0.8734, 0.395], ["O", 0.9778, 0.8876, 0.2472], ["O", 0.7834, 0.7532, 0.5862], ["Al", 0.4315, 0.0711, 0.3378], ["O", 0.7519, 0.1304, 0.3804], ["O", 0.2365, 0.0454, 0.5835], ["Hf", 0.5689, 0.1849, 0.705], ["O", 0.4771, 0.776, 0.3257], ["O", 0.2016, 0.9913, 0.4606], ["O", 0.3873, 0.2186, 0.5074], ["O", 0.9484, 0.492, 0.7808], ["O", 0.8339, 0.6417, 0.4729], ["O", 0.468, 0.5708, 0.8397], ["O", 0.0516, 0.0683, 0.3325], ["O", 0.6207, 0.443, 0.5097], ["O", 0.4506, 0.5033, 0.7398], ["O", 0.211, 0.5555, 0.7214], ["O", 0.823, 0.2658, 0.537], ["O", 0.6426, 0.8788, 0.578], ["O", 0.6197, 0.1841, 0.6241], ["Hf", 0.4407, 0.3788, 0.6786], ["O", 0.3845, 0.79, 0.7646], ["O", 0.4657, 0.2996, 0.8761], ["O", 0.2213, 0.2941, 0.6817], ["O", 0.464, 0.9606, 0.3783], ["O", 0.6366, 0.4868, 0.3952], ["O", 0.2332, 0.9996, 0.856], ["O", 0.1937, 0.6938, 0.2816], ["O", 0.6051, 0.725, 0.4056], ["O", 0.6337, 0.9498, 0.4624], ["Hf", 0.2138, 0.7688, 0.5867], ["O", 0.3963, 0.9386, 0.5857], ["O", 0.402, 0.4844, 0.3413], ["Hf", 0.8444, 0.2984, 0.6258], ["Hf", 0.259, 0.4205, 0.3977], ["Hf", 0.5828, 0.694, 0.6229], ["O", 0.9885, 0.1217, 0.5504], ["Hf", 0.2869, 0.7756, 0.3495], ["Al", 0.5227, 0.6522, 0.3371], ["Hf", 0.7941, 0.4978, 0.7536], ["O", 0.3042, 0.2371, 0.7834], ["O", 0.9261, 0.8141, 0.8103], ["Hf", 0.4967, 0.6873, 0.7737], ["Al", 0.7616, 0.7144, 0.8344], ["O", 0.3848, 0.1437, 0.6741], ["Hf", 0.8678, 0.9587, 0.5955], ["O", 0.1408, 0.0048, 0.7429], ["O", 0.6978, 0.7628, 0.7734], ["O", 0.3918, 0.4972, 0.6216], ["O", 0.2538, 0.6427, 0.6243], ["O", 0.4405, 0.0685, 0.7755], ["Hf", 0.5151, 0.311, 0.4401], ["Hf", 0.8939, 0.8639, 0.7366], ["O", 0.2741, 0.612, 0.3944], ["Al", 0.055, 0.4374, 0.7547], ["Hf", 0.0298, 0.8054, 0.4666], ["Al", 0.2869, 0.0714, 0.7921], ["Hf", 0.1215, 0.2005, 0.7505], ["Al", 0.3178, 0.7277, 0.6963], ["O", 0.6969, 0.3145, 0.4461], ["O", 0.5314, 0.1254, 0.2812], ["Hf", 0.1873, 0.4466, 0.6476], ["O", 0.5738, 0.8884, 0.8285], ["O", 0.7204, 0.7619, 0.8951], ["O", 0.5438, 0.6235, 0.5349], ["O", 0.7472, 0.8677, 0.6745], ["O", 0.4782, 0.3267, 0.602], ["Hf", 0.1827, 0.967, 0.6626], ["Hf", 0.5135, 0.9022, 0.531], ["O", 0.8906, 0.6679, 0.3245], ["O", 0.9901, 0.9149, 0.5226], ["O", 0.6732, 0.682, 0.3018], ["O", 0.1495, 0.7433, 0.4134], ["O", 0.9977, 0.3508, 0.6889], ["O", 0.4776, 0.7264, 0.6845], ["H", 0.1155, 0.6882, 0.264], ["H", 0.9968, 0.828, 0.2256], ["H", 0.7466, 0.3999, 0.2323], ["H", 0.5819, 0.2183, 0.2688], ["H", 0.6284, 0.7092, 0.9078], ["H", 0.4061, 0.2178, 0.8958], ["H", 0.6552, 0.9227, 0.8502], ["H", 0.139, 0.9329, 0.8601]]}, "definitions": "The barrier for holes is the channel's valence edge less the insulator's, and that for electrons is the insulator's conduction edge less the channel's. By our own rule, the glass's valence edge passes over one filled level for every 20 anions, which in oxides usually puts it 0.2 to 0.7 eV under the highest, and with nitrogen can put it further. Its conduction edge passes over up to as many empty levels that are spread over fewer than ten atoms.", "run_times": ["r²SCAN and HSE06 on the channel in our DFT code, 2 runs (3 to 12 atoms): 24 to 45 s each on 16 vCPUs (AMD EPYC, Intel Xeon).", "melt, quench and vibrations of the glass with PET-MAD, 6 runs (116 atoms): 1,861 to 2,797 s each on 4 vCPUs (AMD EPYC).", "r²SCAN relaxation of the glass in our DFT code, 6 runs (116 atoms): 190 to 754 s each on 16 vCPUs (AMD EPYC, Intel Xeon).", "levels of the glass in our DFT code, once with HSE06 and twice with dielectric-dependent PBE0, 6 runs (116 atoms): 586 to 992 s each on 16 vCPUs (AMD EPYC, Intel Xeon).", "melt and quench of the film with PET-MAD, 16 runs (128 atoms): 2,129 to 2,770 s each on 4 vCPUs (AMD EPYC).", "relaxation of the sheet on the film with PET-MAD and D3, 16 runs (164 atoms): 267 to 908 s each on 4 vCPUs (AMD EPYC, Intel Xeon).", "r²SCAN+rVV10 relaxation of the stack in our DFT code, 16 runs (164 atoms): 98 to 241 s each on 16 vCPUs (AMD EPYC, Intel Xeon)."]}